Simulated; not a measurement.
{"formula": "SrGe3Se4", "space_group": "Pm", "property": "electronic permittivity and Born charges", "method": {"name": "HSE06 perturbation theory, with the ions held, on the structure from r²SCAN+rVV10", "program": "dft", "known_error": "In our tests of HSE06 on 19 crystals without moments, the electronic permittivity was typically 2% from the measured one, and at worst 35% too low."}, "notes": ["The structure's stability wasn't tested in HSE06."], "caution": "Some of these results are doubtful; see the notes after them.", "structure": {"cell": {"a": 4.351, "b": 3.996, "c": 11.337, "beta": 89.88}, "sites": [["Sr", "1a", 0, 0, 0], ["Ge", "1a", 0.22, 0, 0.4945], ["Ge", "1b", 0.5485, 0.5, 0.2872], ["Ge", "1b", 0.8113, 0.5, 0.7707], ["Se", "1a", 0.4437, 0, 0.7726], ["Se", "1a", 0.9353, 0, 0.2883], ["Se", "1b", 0.4992, 0.5, 0.07], ["Se", "1b", 0.8715, 0.5, 0.5558]], "relaxed_in": "r²SCAN+rVV10", "starting_structure": "a calculated one from the Open Quantum Materials Database"}, "values": {"electronic_permittivity": null, "refractive_index": null, "principal_refractive_indices": null, "birefringence": null, "reflectance_below_the_gap": null, "electronic_polarisability_Å3_per_formula_unit": null, "electronic_permittivity_tensor": null, "born_charges_e": null}, "ground_state": {"method": "r²SCAN+rVV10", "program": "dft", "energy_above_hull_meV_per_atom": 76, "magnetic_order": "none"}, "notes_on_the_results": {"notes": ["Those differ slightly, which adds to the error of any difference between the runs, and can by itself fail a check.", "The numbers that follow are only as calculated, and are too unsure to count as results. The response to a field didn't converge with the k-points of our usual mesh, and no finer one was run.", "Electronic permittivity ε∞, with the ions held: 11.78 along b, and from 9.09 to 9.78 in the plane of a and c, with a mean of 10.22. Well below the gap and above the vibrations, the mean gives a refractive index of 3.196, and the birefringence is 0.418.", "Born charges in e, as means over directions, with their range over an element's sites: Sr +2.83, Ge +2.37 to +3.02, Se −3.09 to −2.33.", "Where the gap without exact exchange is narrow or closed, as it is here, HSE06's electronic permittivity can be far off.", "The remaining notes are on the crystal's structure and ground state.", "At its size, the gap in r²SCAN+rVV10 is typically 20 to 40% too narrow, by our tests, and can be under half the real one."]}, "run_times": {"this_property": ["HSE06 single point (8 atoms, 36 k-points): 18 s on 16 vCPUs (AMD EPYC).", "HSE06 DFPT permittivity and Born charges with their ground state (8 atoms, 36 k-points): 22 min on 16 vCPUs (Intel Xeon).", "r²SCAN DFPT permittivity and Born charges with their ground state (8 atoms, 36 k-points): 46 s on 16 vCPUs (AMD EPYC).", "r²SCAN DFPT permittivity and Born charges with their ground state (8 atoms, 196 k-points, 504-point k-mesh for the density and further k-points of its own for the field's response): 65 s on 16 vCPUs (AMD EPYC).", "Together these used 6.4 vCPU-hours."]}}